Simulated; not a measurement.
{"formula": "ScPd6Au", "space_group": "P4/mmm", "property": "electric field gradients and quadrupole couplings", "method": {"name": "r²SCAN", "program": "our DFT code", "known_error": "These runs use's own PAW data, which differ from the ground state's."}, "notes": ["The gradients are for atoms at rest. Vzz is the tensor's principal value of largest size. A coupling is the size of eQVzz/h, for the isotope's tabulated quadrupole moment Q (Stone, IAEA, INDC(NDS)-0833, 2021). A site's number counts its element's sites in the structure's order.", "Spin–orbit coupling is left out, which can move the gradients at and beside Au. In our tests it moved some heavy elements' by next to nothing, and Bi's in Bi₂Se₃ by over half."], "caution": "Some of these results are doubtful; see the notes after them.", "values": {"sites": {"Sc": {"Vzz_1e21_V_per_m2": -1.32, "asymmetry": 0.0, "isotope": "45Sc", "quadrupole_coupling_size_MHz": 7.0, "highest_NQR_line_MHz": 1.5}, "Pd1": {"Vzz_1e21_V_per_m2": 8.81, "asymmetry": 0.11, "isotope": "105Pd", "quadrupole_coupling_size_MHz": 141, "highest_NQR_line_MHz": 42.1}, "Pd2": {"Vzz_1e21_V_per_m2": 2.14, "asymmetry": 0.46, "isotope": "105Pd", "quadrupole_coupling_size_MHz": 34.1, "highest_NQR_line_MHz": 9.84}, "Au": {"Vzz_1e21_V_per_m2": -0.21, "asymmetry": 0.0, "Vzz_axis": "along c", "isotope": "197Au", "quadrupole_coupling_size_MHz": 2.82, "highest_NQR_line_MHz": 1.41}}}, "structure": {"cell": {"a": 5.554, "c": 4.052}, "sites": [["Sc", "1a", 0, 0, 0], ["Pd", "2f", 0, 0.5, 0], ["Pd", "4k", 0.2487, 0.2487, 0.5], ["Au", "1c", 0.5, 0.5, 0]], "relaxed_in": "r²SCAN", "starting_structure": "a calculated one from the Alexandria database"}, "ground_state": {"method": "r²SCAN", "program": "our DFT code", "energy_above_hull_meV_per_atom": 18, "magnetic_order": "none"}, "notes_on_the_results": {"notes": ["At Au, a coarser mesh of k-points changes the gradient by 19%.", "By Löwdin's projections in our DFT code, Au's d orbitals hold 9.70 electrons, and dxy + dx²−y² − (dxz + dyz)/2 − dz² is −0.05, with z along the axis of Vzz. These counts move charge from anions to cations, so they compare only between sites with like neighbours, and to about 0.03 electron. A positive imbalance makes Vzz more positive, but uneven p orbitals, which aren't counted, often outweigh it.", "The gradient at Pd1 and Pd2 is what is left of large parts that cancel. In our repeats of gradients over 0.3 × 10²¹ V/m² that passed our other checks, our DFT code's and VASP's sizes differed by over a quarter at 3 of 36 sites of Pd.", "The gradient at Au is less sure than the known error says. Those of linear gold(I) were 11 to 38% too small, and those of square-planar gold(III) up to 1.9 mm/s off, most of all where the measured one is near zero.", "At Sc, Pd1 and Pd2, a coarser mesh of k-points may change the gradient by up to a quarter, or by 0.04 × 10²¹ V/m² where it is small."]}, "run_times": {"this_property": ["Our DFT code, r²SCAN single point with electric field gradients (8 atoms, 3,146 k-points): 68 s on 4 vCPUs (Intel Xeon).", "Our DFT code, r²SCAN single point with electric field gradients on a coarser k-mesh as a check (8 atoms, 1,408 k-points): 20 s on 4 vCPUs (Intel Xeon).", "Our DFT code, r²SCAN single point (8 atoms, 686 k-points): 26 s on 4 vCPUs (AMD EPYC).", "Together these used 7.6 vCPU-minutes."]}}